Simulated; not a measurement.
{"formula": "La2FeGa2Ge4", "space_group": "I4/mmm", "property": "magnetic ground state among collinear orders", "method": {"name": "r²SCAN", "program": "dft", "known_error": "On metals of V to Ni other than oxides and halides in our tests, it told rightly whether a magnet has a net moment or is an antiferromagnet in 82 of 96, made strong magnets' net moments 14% too large on average, and gave moments to 13 of 22 that have no magnetic order. Its competing phases and elements may have used any of our builds. Put on one zero, their energies agreed within 0.13 meV per atom in nine of ten, but about one magnetic run in fifty ended in another state."}, "notes": ["The moments are spins alone, and a site's is that within a sphere whose radius is about 0.4 of its atom's shortest bond.", "r²SCAN puts the magnetic metals Cr, Fe and Co too low in energy beside many of their compounds, so one that has been made can seem unstable, most of all where that element is among its competing phases.", "Plain r²SCAN's moments in the antiferromagnetic metals that we tested were about right where the measured ones are large, but 1 to 2 μB too high where those are about 2 μB or less. Plain r²SCAN also gives moments, small or large, to many metals that have no magnetic order."], "caution": "Some of these results are doubtful; see the notes after them.", "structure": {"cell": {"a": 6.361, "c": 8.967}, "sites": [["La", "4d", 0, 0.5, 0.25], ["Fe", "2a", 0, 0, 0], ["Ga", "4e", 0, 0, 0.2862], ["Ge", "8h", 0.284, 0.284, 0]], "relaxed_in": "r²SCAN", "starting_structure": "a calculated one from the Alexandria database"}, "values": {"magnetic_order": "antiferromagnetic", "kind_of_order_is_decided_in_this_method": true, "net_moment_μB_per_formula_unit": 0.0, "site_moments_μB": {"Fe": [2.83, -2.83]}, "list_of_orders_from_another_structure_or_filling": [{"order": "the ground state's order (spins opposed in half of the Fe–Fe pairs at 6.35 Å and all at 6.40 Å)", "energy_meV_per_magnetic_atom": -141}, {"order": "spins opposed in all of the Fe–Fe pairs at 6.35 Å and none at 6.40 Å", "energy_meV_per_magnetic_atom": -126}, {"order": "spins opposed in half of the Fe–Fe pairs at 6.35 Å and half at 6.40 Å", "energy_meV_per_magnetic_atom": -104}, {"order": "parallel spins", "energy_meV_per_magnetic_atom": 0}]}, "ground_state": {"method": "r²SCAN", "program": "dft", "energy_above_hull_meV_per_atom": 111}, "notes_on_the_results": {"notes": ["By their coarse meshes of k-points, the list's energies can be several meV off.", "The runs in the list of orders had another structure, spin state or filling of the orbitals than the ground state, so their energies don't measure the coupling of its spins.", "Spins are opposed in 2/3 of the Fe–Fe pairs at 6.35 Å and in none at 8.97 Å. The spins form alternating (110) layers, 4.5 Å apart. With its spins parallel, the net moment is 3.16 μB per formula unit, which counts the spin outside the spheres too.", "This is the lowest state found from five collinear starts. The list's distances and energies, per Fe, are from rougher runs with fewer k-points, on the structure to which parallel spins first relaxed. With the two compared states relaxed and with the full k-points, this state lies 128 meV per Fe below parallel spins. The list leaves out the state without moments, which lies at +565.", "Parallel spins gain 27 meV per Fe by a distortion that changes the crystal's symmetry, to which an opposed order led, and the comparison allows for that.", "In its magnetic order, a distortion strains the crystal by up to 0.3%, which is averaged out in the structure that is given."]}}